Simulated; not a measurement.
{"formula": "TiWO4", "space_group": "Cmmm", "property": "altermagnetism and spin splitting", "method": {"name": "r²SCAN+U (U = 1.4 eV on Ti and 3 eV on W)", "program": "dft", "known_error": "Its classing of a given order agreed with a second analysis for all 137 antiferromagnets in our tests, so it is as sure as the calculated order and structure."}, "notes": ["These values belong to the calculated collinear order, which may well not be the real one, and another order would have others.", "The values leave out spin–orbit coupling.", "The remaining notes are on the crystal's structure and ground state.", "The gap in r²SCAN+U may be too narrow, but a U on Mo or W can also open a gap in a crystal that is really a metal.", "The magnetic orders were compared without spin–orbit coupling, which is strong on W, and can change which is lowest.", "r²SCAN+U can choose the wrong magnetic order, or give one to a crystal that really has none."], "caution": "The crystal's structure or ground state is in some doubt; see the notes after the results.", "structure": {"cell": {"a": 6.565, "b": 6.678, "c": 3.023}, "sites": [["Ti", "2a", 0, 0, 0], ["W", "2c", 0.5, 0, 0.5], ["O", "4h", 0.195, 0, 0.5], ["O", "4i", 0, 0.2913, 0]], "relaxed_in": "r²SCAN+U (U = 1.4 eV on Ti and 3 eV on W)", "starting_structure": "a calculated one from the Alexandria database"}, "values": {"is_altermagnet": false, "largest_spin_moment_within_a_sphere_μB": 0.87}, "ground_state": {"method": "r²SCAN+U", "program": "dft", "energy_above_hull_meV_per_atom": 19, "magnetic_order": "antiferromagnetic"}, "notes_on_the_results": {"notes": ["In the calculated order, spins are opposed in all of the W–W pairs at 3.02 Å. The real crystal's pattern can be another.", "It isn't an altermagnet, since a translation takes one spin's atoms to the other's, which makes the two spins' bands the same at every k-point. None of the orders that were searched is one.", "The remaining notes are on the crystal's structure and ground state.", "Another structure of this formula, one from the Materials Project in space group P2/m, lies 6 meV per atom below the crystal.", "In rougher runs, whose k-points may differ, another magnetic order has nearly the lowest one's energy, and a gap in r²SCAN+U that is about 0.4 eV narrower.", "Against the structure on which the magnetic orders were first compared, the lowest one's relaxation strains the crystal by up to 2.9% and shifts atoms by up to 0.04 Å.", "A U works against bonds between atoms of Mo or W, and favours moments in their place: in our tests with r²SCAN, it removed the pairs of MoO₂'s measured structure, and took the real La₂Mo₂O₇ from 9 to 67 meV per atom above the hull. Here such atoms have moments and lie near enough to bond, so those moments, the structure and any gap may be false, and the crystal may seem more stable than it is."]}}